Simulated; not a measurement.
{"formula": "Sr2ZnBi2", "space_group": "Ibam", "property": "band gap", "method": {"name": "HSE06, without phonons or spin–orbit coupling, but for the values that name the coupling", "program": "dft", "known_error": "In our tests on 27 semiconductors to which it gave under 1 eV, HSE06 missed the measured gap by 0.2 eV on average."}, "notes": ["The change that spin–orbit coupling makes to the gap is from HSE06 made self-consistent with it.", "In our tests on 16 gaps under 4 eV, HSE06 with the coupling was 0.2 eV narrower than measured on average, and it can be 1 eV narrower in an ionic crystal.", "Coordinates of k are in the reciprocal axes of the conventional cell."], "caution": "Some of these results are doubtful; see the notes after them.", "structure": {"cell": {"a": 7, "b": 13.772, "c": 6.87}, "sites": [["Sr", "8j", 0.2066, 0.3654, 0], ["Zn", "4a", 0, 0, 0.25], ["Bi", "8j", 0.2179, 0.1184, 0]], "relaxed_in": "r²SCAN+rVV10", "starting_structure": "a guess, made by putting other elements into another crystal's structure, and relaxing or resizing it with learned potentials"}, "values": {"band_gap_eV": 0.15, "gap_type": "indirect", "valence_top_at": "Γ", "conduction_bottom_at": "zone-boundary point k = (0, 1, 0)", "least_direct_gap_eV": 0.74, "least_direct_gap_at": "zone-boundary point k = (0, 1, 0)", "band_gap_with_spin_orbit_eV": 0.0}, "ground_state": {"method": "r²SCAN+rVV10", "program": "dft", "energy_above_hull_meV_per_atom": 0, "band_gap_eV": 0.0, "band_gap_with_spin_orbit_eV": 0.0, "magnetic_order": "none"}, "notes_on_the_results": {"notes": ["With the coupling, any gap is under 0.05 eV.", "The remaining notes are on the crystal's structure and ground state.", "The ground state's bands, in r²SCAN+rVV10, touch or overlap only slightly, and that functional can close a real gap.", "Spin–orbit coupling takes the ground state's density of states at the Fermi level from 0.03 to 0.10 per eV per atom."]}, "run_times": {"this_property": ["HSE06 single point, 3 runs (10 atoms): from 12 s (16 k-points) to 21 s (48 k-points) on 16 vCPUs, summing to 51 s.", "HSE06 single point with band energies, 3 runs (10 atoms, bands at 4 k-points): from 20 s (16 k-points) to 32 s (48 k-points) on 16 vCPUs (AMD EPYC), summing to 79 s.", "HSE06+SOC single point (10 atoms, 32 k-points): 2.1 min on 16 vCPUs (AMD EPYC).", "Together these used 68 vCPU-minutes."]}}